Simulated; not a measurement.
{"formula": "Fe3C", "space_group": "Pnma", "property": "relaxed structure and ground state", "method": {"name": "r²SCAN+D3", "program": "dft", "in_general": "The crystal is relaxed with density functional theory in a plane-wave PAW code, using r²SCAN+D3, with spin. That is r²SCAN, a meta-GGA functional, with the D3(BJ) correction for dispersion forces. DFT starts from a learned potential's guess (PET-MAD or PET-OMat) where that lies near the starting structure, and from the starting structure too where the guess goes far. A few collinear magnetic orders are tried wherever a moment survives, and the relaxation keeps the starting symmetry unless such an order lowers it. All this is at 0 K, for perfectly ordered crystals, without zero-point energy, spin–orbit coupling or a Hubbard U. D3 adds an attraction between pairs of atoms, whose strength goes by their elements and their numbers of neighbours. It is used with Becke–Johnson damping and without its three-body term. D4 has one, but its pair terms differ too, since they depend on charges and have other fitted numbers. In the binding between layers, chains or molecules, that difference outweighed the triples in about half of 38 crystals that we compared. For some elements the pairs' strength can change abruptly with the number of neighbours, which put steps of up to 75 meV per atom in the energies of their measured crystals as we scaled the cells. Such steps turned up with Cr, Mn, Fe, Co, Ni, Ge, Mo, Tc, Ru, Pd, In, Sn, W, Re, Tl and Pb, though seldom with some of them.", "caveats": ["In our tests, without D3, r²SCAN made most magnetic metals' net moments too large, a few by over half. A weak moment can be several times too large, and even a large one may not be real.", "r²SCAN puts the magnetic metals Cr, Fe and Co too low in energy beside many of their compounds, so one that has been made can seem unstable, most of all where that element is among its competing phases. In our tests, the formation energies of CoSb, Co₂P, Zr₂Co, HfCo₂, FeGe, FeSi and Cr₃Si lay about 0.1 to 0.2 eV per atom above measured ones, but those of Pt's alloys with Cr or Fe (CrPt₃, FePt, FePt₃ and Fe₃Pt) lay about as far below."]}, "notes": ["r²SCAN puts the magnetic metals Cr, Fe and Co too low in energy beside many of their compounds, so one that has been made can seem unstable, most of all where that element is among its competing phases. In our tests, the formation energies of CoSb, Co₂P, Zr₂Co, HfCo₂, FeGe, FeSi and Cr₃Si lay about 0.1 to 0.2 eV per atom above measured ones, but those of Pt's alloys with Cr or Fe (CrPt₃, FePt, FePt₃ and Fe₃Pt) lay about as far below.", "In our tests, without D3, r²SCAN made most magnetic metals' net moments too large, a few by over half. A weak moment can be several times too large, and even a large one may not be real.", "The dispersion term of r²SCAN+D3 can change abruptly with an atom's number of neighbours. As we scaled measured crystals' cells, this put steps of up to 43 meV per atom in the energies of some with Fe. We didn't check this crystal or its elements' references for such a step. One could make its cell and energy wrong."], "structure": {"cell": {"a": 5.155, "b": 6.516, "c": 4.525}, "sites": [["Fe", "4c", 0.0384, 0.25, 0.1632], ["Fe", "8d", 0.1748, 0.0615, 0.6632], ["C", "4c", 0.3746, 0.25, 0.9376]], "relaxed_in": "r²SCAN+D3", "starting_structure": "a measured one from the Crystallography Open Database", "before_relaxation": {"space_group": "Pnma", "cell": {"a": 5.092, "b": 6.741, "c": 4.527}, "sites": [["Fe", "4c", 0.0388, 0.25, 0.1578], ["Fe", "8d", 0.1834, 0.0689, 0.6656], ["C", "4c", 0.3764, 0.25, 0.9426]]}}, "values": {"volume_Å3_per_atom": 9.5, "density_g_per_cm3": 7.84, "formation_energy_eV_per_atom": 0.143, "band_gap_eV": 0.0, "magnetic_order": "ferromagnetic", "net_spin_moment_μB_per_formula_unit": 6.9, "largest_atomic_spin_moment_μB": 2.43}, "measured": ["Measured at an unlisted temperature: a = 5.092 Å, b = 6.741 Å and c = 4.527 Å (Fruchart et al., Journal of Solid State Chemistry, 1984; COD 1008725). The relaxed volume is 2.2% smaller. In the measured cell, the relaxed fractional coordinates put every atom within 0.07 Å of its measured place."], "notes_on_the_results": {"notes": ["Relaxed Fe₃C: space group Pnma, 16 atoms in the primitive cell, 9.50 Å³ per atom, 7.84 g/cm³", "Neighbours: Fe1 has 2 C at 1.99 and 2.01 Å (146° apart) and 12 Fe at 2.44 to 2.69 Å. Fe2 has 3 C (2 at 2.03 and 1 at 2.29 Å, the nearest two 99° apart) and 11 Fe at 2.44 to 2.69 Å. C has 8 Fe (6 at 1.99 to 2.03 and 2 at 2.29 Å).", "Formation energy: 0.143 eV per atom, from ferromagnetic bcc Fe (space group Im-3m) and graphite (space group P6_3/mmc).", "Magnetism: ferromagnetic, with a net moment of 6.90 μB per formula unit (μ₀M = 2.115 T). The moments within atomic spheres, whose radii are about 0.4 of each atom's shortest bond and so grow with it, are Fe1 2.43, Fe2 2.29, C −0.17 μB.", "This is the lowest state found from 16 collinear starts. On the structure relaxed from parallel spins, rougher runs with fewer k-points give the states these energies in meV per Fe, by the share of pairs that are opposed: parallel, 0; none of Fe1–Fe2 at 2.44 Å, half of Fe2–Fe2 at 2.46 Å and all of Fe1–Fe2 at 2.51 Å, +151; none of Fe1–Fe2 at 2.44 Å, half of Fe2–Fe2 at 2.46 Å and none of Fe1–Fe2 at 2.51 Å, +170; all of Fe1–Fe2 at 2.44 Å, half of Fe2–Fe2 at 2.46 Å and none of Fe1–Fe2 at 2.51 Å, +190. With each relaxed and with the full k-points, the best other state lies 133 meV per Fe higher. The list leaves out further states, from +206 up.", "Band gap (r²SCAN+D3): none, so it is a metal. The density of states at the Fermi level, averaged over about 0.1 eV, is 0.51 per eV per atom. Its spin polarisation is 33%, in favour of the minority spin."]}, "run_times": {"this_calculation": ["r²SCAN+D3 single point, 8 runs (16 atoms): from 24 s (200 k-points, light settings) to 2.8 min (200 k-points, spin-polarised, light settings) on 4 vCPUs (Intel Xeon), summing to 15 min.", "r²SCAN+D3 single point, 11 runs (spin-polarised): from 20 s (16 atoms, 200 k-points, light settings) to 2.4 min (16 atoms, 560 k-points) on 16 vCPUs, summing to 8.7 min.", "r²SCAN+D3 relaxation, 5 runs (16 atoms, 240 k-points, spin-polarised): from 1.7 min (2 steps) to 8.1 min (12 steps) on 16 vCPUs, summing to 20 min.", "r²SCAN+D3 single point with band energies (16 atoms, 560 k-points, bands at 250 k-points, spin-polarised): 88 s on 16 vCPUs (Intel Xeon).", "s-dftd3, D3 dispersion energies at several volumes (16 atoms): 1 s on 4 vCPUs (AMD EPYC).", "Together these used 9.2 vCPU-hours."]}}